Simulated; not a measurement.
{"material": "amorphous Al₀.₉Si₀.₁O₀.₃₄N₀.₈ on 4H-SiC", "family": "amorphous insulators on GaN and silicon carbide", "design": {"channel": "4H-SiC", "host": "Al", "guest": "Si", "share": 0.1, "nitrogen": 0.7}, "what": "one periodic stack of amorphous Al₀.₉Si₀.₁O₀.₃₄N₀.₈ and 4H-SiC(0001), with two interfaces", "formula": "Al55C120H24N55O24Si126", "method": "Quenched from the melt with the learned potential PET-MAD, and partly relaxed in r²SCAN with the channel's inner planes held. The barriers use this stack's line-up, HSE06 edges for the channel, and dielectric-dependent PBE0 edges for the vibrating glass. The channel is two mirrored halves, whose backs are capped with hydrogen and face each other across a gap.", "check_against_measurements": {"summary": "Barriers for holes were compared with 18 photoemission values from three groups, mostly of simple oxides on GaN. A change of insulator within one group's values was 0.63 eV off, against 1.03 eV for predicting no change, but among the metal oxides alone it was hardly better than predicting no change. Barriers for electrons failed the same check (1.6 eV off, no better than no change), and oxynitrides, the interface's own dipole and the other properties are unchecked.", "properties": {"barrier for holes": {"bar": "missed, with an error in a change of 0.63 eV, where 0.5 was allowed and predicting no change gives 1.03", "least_change_taken_as_resolved": "0.65 eV"}}, "failed": {"barrier for electrons": "an error in a change of 1.63 eV, against a bar of 0.50 and 1.60 for predicting no change"}}, "known_limit": "Against 12 measured cases on GaN and SiC, ten of this method's conduction edges were within about 0.8 eV, as often high as low. MgO's was about 3 eV too low, and that of an oxide of Al and Ti 1.5 eV too high. So a change in the barrier for electrons between insulators was no better than predicting none.", "caveats": ["By our own rule, a cell is partly crystallised if its cations' strongest Bragg peak is over half a perfect crystal's. Glassy ones have 0.15 to 0.4 of it, and some lie between.", "The hybrid's gaps of these glasses can miss those of real films by about 2 eV either way. Silica's is 9.9 eV against a measured 8.9 (Afanas'ev and Stesmans, 2000), and MgO's barriers on GaN are 2.3 eV for holes and 0.1 for electrons, against a measured 1.2 and 2.8 (Supardan and colleagues, 2019)."], "quench_ps": 13.8, "partly_crystallised": false, "strongest_bragg_peak_of_the_cations": 0.21, "barriers_ev": {"electrons": 0.215, "holes": 1.164}, "r2scan_gap_at_one_k_point_ev": 2.287, "largest_force_left_ev_angstrom": 0.118, "structure_from_learned_potential": {"lattice_angstrom": [[9.228, 5.328, 0.0], [-9.228, 5.328, 0.0], [0.0, 0.0, 45.033]], "sites_fractional": [["Si", 0.0112, 0.5028, 0.6084], ["Si", 0.1649, 0.8366, 0.608], ["Si", 0.9982, 0.9984, 0.6069], ["Si", 0.163, 0.3283, 0.6092], ["Si", 0.339, 0.6735, 0.6113], ["Si", 0.3344, 0.168, 0.607], ["Si", 0.496, 0.4986, 0.6096], ["Si", 0.6684, 0.8412, 0.6088], ["Si", 0.4967, 0.0062, 0.6084], ["Si", 0.6744, 0.3399, 0.6104], ["Si", 0.8319, 0.6646, 0.6087], ["Si", 0.8323, 0.1717, 0.6083], ["C", 0.173, 0.6722, 0.5952], ["C", 0.3308, 0.001, 0.5935], ["C", 0.1666, 0.1654, 0.5938], ["C", 0.3316, 0.5016, 0.596], ["C", 0.5012, 0.8382, 0.5951], ["C", 0.5049, 0.3368, 0.5953], ["C", 0.6652, 0.6684, 0.5962], ["C", 0.8344, 0.0052, 0.5947], ["C", 0.6667, 0.1711, 0.5949], ["C", 0.8387, 0.5021, 0.5951], ["C", 0.9966, 0.8309, 0.5935], ["C", 0.0005, 0.3332, 0.594], ["Si", 0.1683, 0.6677, 0.553], ["Si", 0.3326, 0.9998, 0.5522], ["Si", 0.1666, 0.1664, 0.5523], ["Si", 0.333, 0.5007, 0.5535], ["Si", 0.4996, 0.8337, 0.5531], ["Si", 0.5014, 0.3342, 0.553], ["Si", 0.6662, 0.6669, 0.5533], ["Si", 0.8333, 0.0011, 0.5525], ["Si", 0.6667, 0.1679, 0.5528], ["Si", 0.8341, 0.5001, 0.5529], ["Si", 0.9993, 0.8324, 0.5522], ["Si", 0.0001, 0.3332, 0.5525], ["C", 0.1667, 0.5, 0.5388], ["C", 0.3333, 0.8333, 0.5388], ["C", 0.1667, 1.0, 0.5388], ["C", 0.3333, 0.3333, 0.5388], ["C", 0.5, 0.6667, 0.5388], ["C", 0.5, 0.1667, 0.5388], ["C", 0.6667, 0.5, 0.5388], ["C", 0.8333, 0.8333, 0.5388], ["C", 0.6667, 1.0, 0.5388], ["C", 0.8333, 0.3333, 0.5388], ["C", 0.0, 0.6667, 0.5388], ["C", 0.0, 0.1667, 0.5388], ["Si", 0.1667, 0.5, 0.4967], ["Si", 0.3333, 0.8333, 0.4967], ["Si", 0.1667, 1.0, 0.4967], ["Si", 0.3333, 0.3333, 0.4967], ["Si", 0.5, 0.6667, 0.4967], ["Si", 0.5, 0.1667, 0.4967], ["Si", 0.6667, 0.5, 0.4967], ["Si", 0.8333, 0.8333, 0.4967], ["Si", 0.6667, 1.0, 0.4967], ["Si", 0.8333, 0.3333, 0.4967], ["Si", 0.0, 0.6667, 0.4967], ["Si", 0.0, 0.1667, 0.4967], ["C", 0.1667, 0.6667, 0.4827], ["C", 0.3333, 0.0, 0.4827], ["C", 0.1667, 0.1667, 0.4827], ["C", 0.3333, 0.5, 0.4827], ["C", 0.5, 0.8333, 0.4827], ["C", 0.5, 0.3333, 0.4827], ["C", 0.6667, 0.6667, 0.4827], ["C", 0.8333, 0.0, 0.4827], ["C", 0.6667, 0.1667, 0.4827], ["C", 0.8333, 0.5, 0.4827], ["C", 0.0, 0.8333, 0.4827], ["C", 0.0, 0.3333, 0.4827], ["Si", 0.1667, 0.6667, 0.4408], ["Si", 0.3333, 0.0, 0.4408], ["Si", 0.1667, 0.1667, 0.4408], ["Si", 0.3333, 0.5, 0.4408], ["Si", 0.5, 0.8333, 0.4408], ["Si", 0.5, 0.3333, 0.4408], ["Si", 0.6667, 0.6667, 0.4408], ["Si", 0.8333, 0.0, 0.4408], ["Si", 0.6667, 0.1667, 0.4408], ["Si", 0.8333, 0.5, 0.4408], ["Si", 0.0, 0.8333, 0.4408], ["Si", 0.0, 0.3333, 0.4408], ["C", 1.0, 0.5, 0.4269], ["C", 0.1667, 0.8333, 0.4269], ["C", 0.0, 0.0, 0.4269], ["C", 0.1667, 0.3333, 0.4269], ["C", 0.3333, 0.6667, 0.4269], ["C", 0.3333, 0.1667, 0.4269], ["C", 0.5, 0.5, 0.4269], ["C", 0.6667, 0.8333, 0.4269], ["C", 0.5, 1.0, 0.4269], ["C", 0.6667, 0.3333, 0.4269], ["C", 0.8333, 0.6667, 0.4269], ["C", 0.8333, 0.1667, 0.4269], ["Si", 1.0, 0.5, 0.3849], ["Si", 0.1667, 0.8333, 0.3849], ["Si", 0.0, 0.0, 0.3849], ["Si", 0.1667, 0.3333, 0.3849], ["Si", 0.3333, 0.6667, 0.3849], ["Si", 0.3333, 0.1667, 0.3849], ["Si", 0.5, 0.5, 0.3849], ["Si", 0.6667, 0.8333, 0.3849], ["Si", 0.5, 1.0, 0.3849], ["Si", 0.6667, 0.3333, 0.3849], ["Si", 0.8333, 0.6667, 0.3849], ["Si", 0.8333, 0.1667, 0.3849], ["C", 0.1667, 0.6667, 0.3709], ["C", 0.3333, 0.0, 0.3709], ["C", 0.1667, 0.1667, 0.3709], ["C", 0.3333, 0.5, 0.3709], ["C", 0.5, 0.8333, 0.3709], ["C", 0.5, 0.3333, 0.3709], ["C", 0.6667, 0.6667, 0.3709], ["C", 0.8333, 0.0, 0.3709], ["C", 0.6667, 0.1667, 0.3709], ["C", 0.8333, 0.5, 0.3709], ["C", 0.0, 0.8333, 0.3709], ["C", 0.0, 0.3333, 0.3709], ["H", 0.1667, 0.6667, 0.3471], ["H", 0.3333, 0.0, 0.3471], ["H", 0.1667, 0.1667, 0.3471], ["H", 0.3333, 0.5, 0.3471], ["H", 0.5, 0.8333, 0.3471], ["H", 0.5, 0.3333, 0.3471], ["H", 0.6667, 0.6667, 0.3471], ["H", 0.8333, 0.0, 0.3471], ["H", 0.6667, 0.1667, 0.3471], ["H", 0.8333, 0.5, 0.3471], ["H", 0.0, 0.8333, 0.3471], ["H", 0.0, 0.3333, 0.3471], ["Si", 0.9981, 0.5014, 0.9988], ["Si", 0.1606, 0.8291, 0.9988], ["Si", 0.9976, 0.0046, 0.996], ["Si", 0.1664, 0.3357, 0.0003], ["Si", 0.3325, 0.6679, 0.0014], ["Si", 0.3302, 0.1669, 0.0007], ["Si", 0.5034, 0.5005, 0.9995], ["Si", 0.6619, 0.8391, 0.0011], ["Si", 0.494, 0.9996, 0.0022], ["Si", 0.6647, 0.3354, 0.9997], ["Si", 0.8336, 0.6687, 0.9985], ["Si", 0.8283, 0.1701, 0.9971], ["C", 0.1635, 0.6643, 0.014], ["C", 0.3284, 0.9985, 0.0142], ["C", 0.1628, 0.167, 0.0137], ["C", 0.3342, 0.5008, 0.0142], ["C", 0.4971, 0.8355, 0.0155], ["C", 0.4984, 0.334, 0.0147], ["C", 0.6668, 0.6717, 0.0127], ["C", 0.8311, 0.0037, 0.0122], ["C", 0.6639, 0.1663, 0.0135], ["C", 0.8337, 0.5026, 0.0136], ["C", 0.9971, 0.8367, 0.0126], ["C", 0.9963, 0.3337, 0.0126], ["Si", 0.1653, 0.6658, 0.0558], ["Si", 0.3322, 0.9997, 0.056], ["Si", 0.1657, 0.1663, 0.0555], ["Si", 0.3334, 0.4995, 0.0559], ["Si", 0.4997, 0.8337, 0.0569], ["Si", 0.4996, 0.3335, 0.056], ["Si", 0.667, 0.6677, 0.0555], ["Si", 0.8336, 0.001, 0.0551], ["Si", 0.6667, 0.1667, 0.0557], ["Si", 0.834, 0.501, 0.0555], ["Si", 0.9995, 0.8344, 0.0548], ["Si", 0.999, 0.3333, 0.0553], ["C", 0.1667, 0.5, 0.0698], ["C", 0.3333, 0.8333, 0.0698], ["C", 0.1667, 1.0, 0.0698], ["C", 0.3333, 0.3333, 0.0698], ["C", 0.5, 0.6667, 0.0698], ["C", 0.5, 0.1667, 0.0698], ["C", 0.6667, 0.5, 0.0698], ["C", 0.8333, 0.8333, 0.0698], ["C", 0.6667, 1.0, 0.0698], ["C", 0.8333, 0.3333, 0.0698], ["C", 0.0, 0.6667, 0.0698], ["C", 0.0, 0.1667, 0.0698], ["Si", 0.1667, 0.5, 0.1118], ["Si", 0.3333, 0.8333, 0.1118], ["Si", 0.1667, 1.0, 0.1118], ["Si", 0.3333, 0.3333, 0.1118], ["Si", 0.5, 0.6667, 0.1118], ["Si", 0.5, 0.1667, 0.1118], ["Si", 0.6667, 0.5, 0.1118], ["Si", 0.8333, 0.8333, 0.1118], ["Si", 0.6667, 1.0, 0.1118], ["Si", 0.8333, 0.3333, 0.1118], ["Si", 0.0, 0.6667, 0.1118], ["Si", 0.0, 0.1667, 0.1118], ["C", 0.1667, 0.6667, 0.1258], ["C", 0.3333, 0.0, 0.1258], ["C", 0.1667, 0.1667, 0.1258], ["C", 0.3333, 0.5, 0.1258], ["C", 0.5, 0.8333, 0.1258], ["C", 0.5, 0.3333, 0.1258], ["C", 0.6667, 0.6667, 0.1258], ["C", 0.8333, 0.0, 0.1258], ["C", 0.6667, 0.1667, 0.1258], ["C", 0.8333, 0.5, 0.1258], ["C", 0.0, 0.8333, 0.1258], ["C", 0.0, 0.3333, 0.1258], ["Si", 0.1667, 0.6667, 0.1677], ["Si", 0.3333, 0.0, 0.1677], ["Si", 0.1667, 0.1667, 0.1677], ["Si", 0.3333, 0.5, 0.1677], ["Si", 0.5, 0.8333, 0.1677], ["Si", 0.5, 0.3333, 0.1677], ["Si", 0.6667, 0.6667, 0.1677], ["Si", 0.8333, 0.0, 0.1677], ["Si", 0.6667, 0.1667, 0.1677], ["Si", 0.8333, 0.5, 0.1677], ["Si", 0.0, 0.8333, 0.1677], ["Si", 0.0, 0.3333, 0.1677], ["C", 1.0, 0.5, 0.1816], ["C", 0.1667, 0.8333, 0.1816], ["C", 0.0, 0.0, 0.1816], ["C", 0.1667, 0.3333, 0.1816], ["C", 0.3333, 0.6667, 0.1816], ["C", 0.3333, 0.1667, 0.1816], ["C", 0.5, 0.5, 0.1816], ["C", 0.6667, 0.8333, 0.1816], ["C", 0.5, 1.0, 0.1816], ["C", 0.6667, 0.3333, 0.1816], ["C", 0.8333, 0.6667, 0.1816], ["C", 0.8333, 0.1667, 0.1816], ["Si", 1.0, 0.5, 0.2236], ["Si", 0.1667, 0.8333, 0.2236], ["Si", 0.0, 0.0, 0.2236], ["Si", 0.1667, 0.3333, 0.2236], ["Si", 0.3333, 0.6667, 0.2236], ["Si", 0.3333, 0.1667, 0.2236], ["Si", 0.5, 0.5, 0.2236], ["Si", 0.6667, 0.8333, 0.2236], ["Si", 0.5, 1.0, 0.2236], ["Si", 0.6667, 0.3333, 0.2236], ["Si", 0.8333, 0.6667, 0.2236], ["Si", 0.8333, 0.1667, 0.2236], ["C", 0.1667, 0.6667, 0.2376], ["C", 0.3333, 0.0, 0.2376], ["C", 0.1667, 0.1667, 0.2376], ["C", 0.3333, 0.5, 0.2376], ["C", 0.5, 0.8333, 0.2376], ["C", 0.5, 0.3333, 0.2376], ["C", 0.6667, 0.6667, 0.2376], ["C", 0.8333, 0.0, 0.2376], ["C", 0.6667, 0.1667, 0.2376], ["C", 0.8333, 0.5, 0.2376], ["C", 0.0, 0.8333, 0.2376], ["C", 0.0, 0.3333, 0.2376], ["H", 0.1667, 0.6667, 0.2614], ["H", 0.3333, 0.0, 0.2614], ["H", 0.1667, 0.1667, 0.2614], ["H", 0.3333, 0.5, 0.2614], ["H", 0.5, 0.8333, 0.2614], ["H", 0.5, 0.3333, 0.2614], ["H", 0.6667, 0.6667, 0.2614], ["H", 0.8333, 0.0, 0.2614], ["H", 0.6667, 0.1667, 0.2614], ["H", 0.8333, 0.5, 0.2614], ["H", 0.0, 0.8333, 0.2614], ["H", 0.0, 0.3333, 0.2614], ["N", 0.3581, 0.6762, 0.9638], ["O", 0.4671, 0.8833, 0.7477], ["Al", 0.3764, 0.5596, 0.8364], ["Al", 0.1808, 0.7004, 0.6687], ["O", 0.6775, 0.8383, 0.8606], ["Al", 0.2051, 0.5101, 0.8945], ["Al", 0.7512, 0.9153, 0.6804], ["N", 0.1885, 0.8196, 0.853], ["N", 0.0111, 0.4978, 0.8167], ["O", 0.5164, 0.1689, 0.6964], ["N", 0.3548, 0.6957, 0.651], ["Al", 0.322, 0.2577, 0.8316], ["O", 0.4322, 0.0313, 0.8045], ["Al", 0.3278, 0.0328, 0.6708], ["N", 0.5586, 0.6336, 0.816], ["Al", 0.3194, 0.4987, 0.7323], ["Al", 0.8632, 0.2378, 0.8862], ["Al", 0.6477, 0.168, 0.6669], ["Si", 0.7694, 0.4889, 0.8903], ["N", 0.5442, 0.0296, 0.8602], ["N", 0.4845, 0.1515, 0.9184], ["O", 0.3349, 0.1723, 0.6433], ["N", 0.6023, 0.4672, 0.907], ["N", 0.8382, 0.6588, 0.6488], ["Si", 0.2156, 0.0142, 0.7641], ["O", 0.756, 0.8006, 0.9199], ["Al", 0.0089, 0.3374, 0.944], ["O", 0.8256, 0.7007, 0.7427], ["Al", 0.5866, 0.8093, 0.7359], ["N", 0.9701, 0.2323, 0.7844], ["Al", 0.1014, 0.1898, 0.8816], ["Al", 0.9946, 0.7434, 0.723], ["Al", 0.0019, 0.3201, 0.6628], ["N", 0.193, 0.0981, 0.7976], ["N", 0.7889, 0.0458, 0.901], ["N", 0.4831, 0.4835, 0.6483], ["N", 0.6389, 0.9565, 0.804], ["N", 0.3714, 0.5315, 0.9101], ["Al", 0.3596, 0.9889, 0.8419], ["Al", 0.6075, 0.9317, 0.8833], ["N", 0.0024, 0.6087, 0.6973], ["Al", 0.4559, 0.5036, 0.7851], ["Si", 0.8296, 0.3981, 0.8299], ["O", 0.4755, 0.9742, 0.9635], ["Si", 0.4249, 0.4266, 0.894], ["O", 0.6468, 0.8682, 0.9625], ["N", 0.6476, 0.017, 0.6932], ["Al", 0.0565, 0.8245, 0.8818], ["O", 0.6679, 0.8591, 0.6449], ["N", 0.7749, 0.945, 0.7452], ["N", 0.2623, 0.2354, 0.9063], ["N", 0.0324, 0.5026, 0.6466], ["O", 0.8313, 0.6606, 0.9623], ["Al", 0.3088, 0.9861, 0.9445], ["N", 0.3201, 0.8602, 0.6939], ["N", 0.2226, 0.9157, 0.9065], ["N", 0.3244, 0.1607, 0.9624], ["O", 0.9213, 0.0699, 0.6943], ["Al", 0.3145, 0.1036, 0.8949], ["Al", 0.5148, 0.2161, 0.788], ["N", 0.6113, 0.7349, 0.6977], ["N", 0.8473, 0.2513, 0.8455], ["N", 0.2089, 0.5864, 0.7378], ["O", 0.4702, 0.8473, 0.9122], ["O", 0.1636, 0.6337, 0.9127], ["O", 0.5862, 0.4437, 0.7064], ["N", 0.0045, 0.9635, 0.8697], ["Al", 0.2794, 0.7867, 0.7316], ["Si", 0.9885, 0.8304, 0.6595], ["N", 0.9943, 0.0309, 0.958], ["Si", 0.4808, 0.8302, 0.9486], ["O", 0.9766, 0.9631, 0.6428], ["Al", 0.8168, 0.1205, 0.7188], ["Al", 0.646, 0.6139, 0.725], ["Al", 0.6674, 0.1116, 0.8272], ["Al", 0.1753, 0.1815, 0.9459], ["O", 0.0699, 0.0204, 0.7468], ["N", 0.5118, 0.499, 0.961], ["Al", 0.4233, 0.247, 0.7183], ["Al", 0.5455, 0.0741, 0.7281], ["Al", 0.1618, 0.2548, 0.7807], ["N", 0.3876, 0.1595, 0.8571], ["N", 0.4058, 0.1303, 0.7515], ["N", 0.1458, 0.303, 0.6463], ["N", 0.4204, 0.4302, 0.8565], ["Al", 0.0424, 0.666, 0.9366], ["O", 0.8269, 0.1897, 0.6456], ["O", 0.2726, 0.4334, 0.8027], ["O", 0.3254, 0.4627, 0.6941], ["N", 0.1747, 0.3478, 0.9614], ["N", 0.9903, 0.8627, 0.6952], ["N", 0.4835, 0.3572, 0.8023], ["O", 0.2778, 0.3337, 0.7498], ["Al", 0.2933, 0.3049, 0.6667], ["N", 0.6992, 0.359, 0.6513], ["N", 0.9171, 0.6474, 0.9021], ["Al", 0.6908, 0.624, 0.9362], ["Al", 0.8862, 0.8742, 0.7615], ["N", 0.2873, 0.7166, 0.7989], ["Al", 0.0329, 0.023, 0.8268], ["N", 0.7235, 0.1773, 0.7455], ["Al", 0.6866, 0.8236, 0.8207], ["N", 0.8718, 0.913, 0.802], ["O", 0.9478, 0.4838, 0.7569], ["Al", 0.8202, 0.9973, 0.9408], ["N", 0.5065, 0.6121, 0.75], ["Al", 0.8054, 0.0422, 0.7808], ["Al", 0.8906, 0.5229, 0.6634], ["N", 0.1156, 0.2206, 0.8409], ["Al", 0.5669, 0.1964, 0.8805], ["N", 0.4886, 0.0267, 0.6458], ["Al", 0.1777, 0.6645, 0.8329], ["N", 0.6576, 0.3319, 0.9631], ["Al", 0.4502, 0.6104, 0.6717], ["N", 0.2612, 0.1599, 0.6949], ["N", 0.1615, 0.8196, 0.9618], ["N", 0.7422, 0.4692, 0.851], ["Al", 0.3519, 0.5126, 0.9492], ["N", 0.7559, 0.319, 0.8996], ["Al", 0.0231, 0.483, 0.7214], ["Al", 0.4765, 0.8828, 0.6703], ["N", 0.1508, 0.8416, 0.6468], ["Al", 0.6286, 0.4741, 0.6667], ["Al", 0.8396, 0.3081, 0.7719], ["Al", 0.5013, 0.3157, 0.9439], ["Al", 0.4498, 0.8807, 0.7899], ["Al", 0.8243, 0.8958, 0.8863], ["N", 0.0466, 0.3219, 0.902], ["O", 0.0014, 0.4965, 0.9605], ["Al", 0.0212, 0.3135, 0.8235], ["Al", 0.5891, 0.4859, 0.8335], ["N", 0.8249, 0.1779, 0.9571], ["N", 0.277, 0.62, 0.8604], ["Al", 0.2769, 0.7833, 0.8892], ["N", 0.7088, 0.2815, 0.8024], ["Al", 0.0711, 0.0491, 0.7063], ["Al", 0.1239, 0.6006, 0.7767], ["N", 0.1509, 0.8289, 0.7526], ["O", 0.9525, 0.3171, 0.7015], ["Al", 0.6818, 0.2209, 0.9372]]}, "structure_after_r2scan": {"lattice_angstrom": [[9.228, 5.328, 0.0], [-9.228, 5.328, 0.0], [0.0, 0.0, 45.033]], "sites_fractional": [["Si", 0.0114, 0.5014, 0.6084], ["Si", 0.1656, 0.8354, 0.608], ["Si", 0.9988, 0.9967, 0.6071], ["Si", 0.1634, 0.3267, 0.6093], ["Si", 0.3399, 0.6716, 0.6113], ["Si", 0.3346, 0.1667, 0.607], ["Si", 0.4963, 0.497, 0.6095], ["Si", 0.6689, 0.8396, 0.6089], ["Si", 0.497, 0.0043, 0.6083], ["Si", 0.6744, 0.3379, 0.6102], ["Si", 0.8323, 0.6631, 0.6088], ["Si", 0.8328, 0.1698, 0.6083], ["C", 0.1733, 0.671, 0.5953], ["C", 0.3313, 0.9999, 0.5936], ["C", 0.1669, 0.164, 0.5939], ["C", 0.3319, 0.5001, 0.596], ["C", 0.5018, 0.8369, 0.5952], ["C", 0.5049, 0.3353, 0.5953], ["C", 0.6659, 0.6674, 0.5963], ["C", 0.8351, 0.0038, 0.5948], ["C", 0.667, 0.1692, 0.595], ["C", 0.8389, 0.5007, 0.5951], ["C", 0.9973, 0.8298, 0.5936], ["C", 0.0007, 0.332, 0.5941], ["Si", 0.1685, 0.6676, 0.553], ["Si", 0.3325, 0.9995, 0.5522], ["Si", 0.1664, 0.166, 0.5524], ["Si", 0.3329, 0.5004, 0.5534], ["Si", 0.4997, 0.8334, 0.5531], ["Si", 0.5015, 0.3338, 0.5529], ["Si", 0.6663, 0.6667, 0.5533], ["Si", 0.8336, 0.001, 0.5526], ["Si", 0.6667, 0.1676, 0.5528], ["Si", 0.8342, 0.4998, 0.5529], ["Si", 0.9994, 0.8321, 0.5522], ["Si", 0.0001, 0.3329, 0.5525], ["C", 0.1667, 0.5, 0.5388], ["C", 0.3333, 0.8333, 0.5388], ["C", 0.1667, 1.0, 0.5388], ["C", 0.3333, 0.3333, 0.5388], ["C", 0.5, 0.6667, 0.5388], ["C", 0.5, 0.1667, 0.5388], ["C", 0.6667, 0.5, 0.5388], ["C", 0.8333, 0.8333, 0.5388], ["C", 0.6667, 1.0, 0.5388], ["C", 0.8333, 0.3333, 0.5388], ["C", 0.0, 0.6667, 0.5388], ["C", 0.0, 0.1667, 0.5388], ["Si", 0.1667, 0.5, 0.4967], ["Si", 0.3333, 0.8333, 0.4967], ["Si", 0.1667, 1.0, 0.4967], ["Si", 0.3333, 0.3333, 0.4967], ["Si", 0.5, 0.6667, 0.4967], ["Si", 0.5, 0.1667, 0.4967], ["Si", 0.6667, 0.5, 0.4967], ["Si", 0.8333, 0.8333, 0.4967], ["Si", 0.6667, 1.0, 0.4967], ["Si", 0.8333, 0.3333, 0.4967], ["Si", 0.0, 0.6667, 0.4967], ["Si", 0.0, 0.1667, 0.4967], ["C", 0.1667, 0.6667, 0.4827], ["C", 0.3333, 0.0, 0.4827], ["C", 0.1667, 0.1667, 0.4827], ["C", 0.3333, 0.5, 0.4827], ["C", 0.5, 0.8333, 0.4827], ["C", 0.5, 0.3333, 0.4827], ["C", 0.6667, 0.6667, 0.4827], ["C", 0.8333, 0.0, 0.4827], ["C", 0.6667, 0.1667, 0.4827], ["C", 0.8333, 0.5, 0.4827], ["C", 0.0, 0.8333, 0.4827], ["C", 0.0, 0.3333, 0.4827], ["Si", 0.1667, 0.6667, 0.4408], ["Si", 0.3333, 0.0, 0.4408], ["Si", 0.1667, 0.1667, 0.4408], ["Si", 0.3333, 0.5, 0.4408], ["Si", 0.5, 0.8333, 0.4408], ["Si", 0.5, 0.3333, 0.4408], ["Si", 0.6667, 0.6667, 0.4408], ["Si", 0.8333, 0.0, 0.4408], ["Si", 0.6667, 0.1667, 0.4408], ["Si", 0.8333, 0.5, 0.4408], ["Si", 0.0, 0.8333, 0.4408], ["Si", 0.0, 0.3333, 0.4408], ["C", 1.0, 0.5, 0.4269], ["C", 0.1667, 0.8333, 0.4269], ["C", 0.0, 0.0, 0.4269], ["C", 0.1667, 0.3333, 0.4269], ["C", 0.3333, 0.6667, 0.4269], ["C", 0.3333, 0.1667, 0.4269], ["C", 0.5, 0.5, 0.4269], ["C", 0.6667, 0.8333, 0.4269], ["C", 0.5, 1.0, 0.4269], ["C", 0.6667, 0.3333, 0.4269], ["C", 0.8333, 0.6667, 0.4269], ["C", 0.8333, 0.1667, 0.4269], ["Si", 1.0, 0.5, 0.3849], ["Si", 0.1667, 0.8333, 0.3849], ["Si", 0.0, 0.0, 0.3849], ["Si", 0.1667, 0.3333, 0.3849], ["Si", 0.3333, 0.6667, 0.3849], ["Si", 0.3333, 0.1667, 0.3849], ["Si", 0.5, 0.5, 0.3849], ["Si", 0.6667, 0.8333, 0.3849], ["Si", 0.5, 1.0, 0.3849], ["Si", 0.6667, 0.3333, 0.3849], ["Si", 0.8333, 0.6667, 0.3849], ["Si", 0.8333, 0.1667, 0.3849], ["C", 0.1667, 0.6667, 0.3709], ["C", 0.3333, 0.0, 0.3709], ["C", 0.1667, 0.1667, 0.3709], ["C", 0.3333, 0.5, 0.3709], ["C", 0.5, 0.8333, 0.3709], ["C", 0.5, 0.3333, 0.3709], ["C", 0.6667, 0.6667, 0.3709], ["C", 0.8333, 0.0, 0.3709], ["C", 0.6667, 0.1667, 0.3709], ["C", 0.8333, 0.5, 0.3709], ["C", 0.0, 0.8333, 0.3709], ["C", 0.0, 0.3333, 0.3709], ["H", 0.1667, 0.6667, 0.3471], ["H", 0.3333, 0.0, 0.3471], ["H", 0.1667, 0.1667, 0.3471], ["H", 0.3333, 0.5, 0.3471], ["H", 0.5, 0.8333, 0.3471], ["H", 0.5, 0.3333, 0.3471], ["H", 0.6667, 0.6667, 0.3471], ["H", 0.8333, 0.0, 0.3471], ["H", 0.6667, 0.1667, 0.3471], ["H", 0.8333, 0.5, 0.3471], ["H", 0.0, 0.8333, 0.3471], ["H", 0.0, 0.3333, 0.3471], ["Si", 0.9987, 0.4998, 0.9991], ["Si", 0.1606, 0.8267, 0.9988], ["Si", 0.9979, 0.0022, 0.9963], ["Si", 0.1673, 0.3342, 0.0005], ["Si", 0.3333, 0.666, 0.0015], ["Si", 0.3306, 0.1645, 0.0009], ["Si", 0.5041, 0.4981, 0.9998], ["Si", 0.6626, 0.8369, 0.0014], ["Si", 0.4943, 0.9973, 0.0024], ["Si", 0.6651, 0.3332, 0.9999], ["Si", 0.8335, 0.6665, 0.9988], ["Si", 0.8285, 0.168, 0.9973], ["C", 0.1643, 0.6628, 0.014], ["C", 0.3288, 0.9966, 0.0142], ["C", 0.1636, 0.1655, 0.0138], ["C", 0.3349, 0.4992, 0.0142], ["C", 0.4979, 0.8339, 0.0155], ["C", 0.4988, 0.3319, 0.0148], ["C", 0.6668, 0.67, 0.0128], ["C", 0.8315, 0.002, 0.0122], ["C", 0.6641, 0.1643, 0.0135], ["C", 0.8339, 0.5007, 0.0136], ["C", 0.9975, 0.8347, 0.0126], ["C", 0.997, 0.3321, 0.0126], ["Si", 0.1655, 0.6654, 0.0558], ["Si", 0.3322, 0.9992, 0.056], ["Si", 0.1657, 0.166, 0.0556], ["Si", 0.3335, 0.4993, 0.0559], ["Si", 0.4997, 0.8335, 0.0569], ["Si", 0.4995, 0.3331, 0.056], ["Si", 0.667, 0.6675, 0.0556], ["Si", 0.8336, 0.0006, 0.0552], ["Si", 0.6666, 0.1661, 0.0557], ["Si", 0.8341, 0.5006, 0.0555], ["Si", 0.9995, 0.8339, 0.0549], ["Si", 0.999, 0.3329, 0.0553], ["C", 0.1667, 0.5, 0.0698], ["C", 0.3333, 0.8333, 0.0698], ["C", 0.1667, 1.0, 0.0698], ["C", 0.3333, 0.3333, 0.0698], ["C", 0.5, 0.6667, 0.0698], ["C", 0.5, 0.1667, 0.0698], ["C", 0.6667, 0.5, 0.0698], ["C", 0.8333, 0.8333, 0.0698], ["C", 0.6667, 1.0, 0.0698], ["C", 0.8333, 0.3333, 0.0698], ["C", 0.0, 0.6667, 0.0698], ["C", 0.0, 0.1667, 0.0698], ["Si", 0.1667, 0.5, 0.1118], ["Si", 0.3333, 0.8333, 0.1118], ["Si", 0.1667, 1.0, 0.1118], ["Si", 0.3333, 0.3333, 0.1118], ["Si", 0.5, 0.6667, 0.1118], ["Si", 0.5, 0.1667, 0.1118], ["Si", 0.6667, 0.5, 0.1118], ["Si", 0.8333, 0.8333, 0.1118], ["Si", 0.6667, 1.0, 0.1118], ["Si", 0.8333, 0.3333, 0.1118], ["Si", 0.0, 0.6667, 0.1118], ["Si", 0.0, 0.1667, 0.1118], ["C", 0.1667, 0.6667, 0.1258], ["C", 0.3333, 0.0, 0.1258], ["C", 0.1667, 0.1667, 0.1258], ["C", 0.3333, 0.5, 0.1258], ["C", 0.5, 0.8333, 0.1258], ["C", 0.5, 0.3333, 0.1258], ["C", 0.6667, 0.6667, 0.1258], ["C", 0.8333, 0.0, 0.1258], ["C", 0.6667, 0.1667, 0.1258], ["C", 0.8333, 0.5, 0.1258], ["C", 0.0, 0.8333, 0.1258], ["C", 0.0, 0.3333, 0.1258], ["Si", 0.1667, 0.6667, 0.1677], ["Si", 0.3333, 0.0, 0.1677], ["Si", 0.1667, 0.1667, 0.1677], ["Si", 0.3333, 0.5, 0.1677], ["Si", 0.5, 0.8333, 0.1677], ["Si", 0.5, 0.3333, 0.1677], ["Si", 0.6667, 0.6667, 0.1677], ["Si", 0.8333, 0.0, 0.1677], ["Si", 0.6667, 0.1667, 0.1677], ["Si", 0.8333, 0.5, 0.1677], ["Si", 0.0, 0.8333, 0.1677], ["Si", 0.0, 0.3333, 0.1677], ["C", 1.0, 0.5, 0.1816], ["C", 0.1667, 0.8333, 0.1816], ["C", 0.0, 0.0, 0.1816], ["C", 0.1667, 0.3333, 0.1816], ["C", 0.3333, 0.6667, 0.1816], ["C", 0.3333, 0.1667, 0.1816], ["C", 0.5, 0.5, 0.1816], ["C", 0.6667, 0.8333, 0.1816], ["C", 0.5, 1.0, 0.1816], ["C", 0.6667, 0.3333, 0.1816], ["C", 0.8333, 0.6667, 0.1816], ["C", 0.8333, 0.1667, 0.1816], ["Si", 1.0, 0.5, 0.2236], ["Si", 0.1667, 0.8333, 0.2236], ["Si", 0.0, 0.0, 0.2236], ["Si", 0.1667, 0.3333, 0.2236], ["Si", 0.3333, 0.6667, 0.2236], ["Si", 0.3333, 0.1667, 0.2236], ["Si", 0.5, 0.5, 0.2236], ["Si", 0.6667, 0.8333, 0.2236], ["Si", 0.5, 1.0, 0.2236], ["Si", 0.6667, 0.3333, 0.2236], ["Si", 0.8333, 0.6667, 0.2236], ["Si", 0.8333, 0.1667, 0.2236], ["C", 0.1667, 0.6667, 0.2376], ["C", 0.3333, 0.0, 0.2376], ["C", 0.1667, 0.1667, 0.2376], ["C", 0.3333, 0.5, 0.2376], ["C", 0.5, 0.8333, 0.2376], ["C", 0.5, 0.3333, 0.2376], ["C", 0.6667, 0.6667, 0.2376], ["C", 0.8333, 0.0, 0.2376], ["C", 0.6667, 0.1667, 0.2376], ["C", 0.8333, 0.5, 0.2376], ["C", 0.0, 0.8333, 0.2376], ["C", 0.0, 0.3333, 0.2376], ["H", 0.1667, 0.6667, 0.2614], ["H", 0.3333, 0.0, 0.2614], ["H", 0.1667, 0.1667, 0.2614], ["H", 0.3333, 0.5, 0.2614], ["H", 0.5, 0.8333, 0.2614], ["H", 0.5, 0.3333, 0.2614], ["H", 0.6667, 0.6667, 0.2614], ["H", 0.8333, 0.0, 0.2614], ["H", 0.6667, 0.1667, 0.2614], ["H", 0.8333, 0.5, 0.2614], ["H", 0.0, 0.8333, 0.2614], ["H", 0.0, 0.3333, 0.2614], ["N", 0.3618, 0.6729, 0.9639], ["O", 0.4694, 0.8785, 0.7478], ["Al", 0.3793, 0.5516, 0.8368], ["Al", 0.1807, 0.6952, 0.6686], ["O", 0.6804, 0.831, 0.861], ["Al", 0.2075, 0.5043, 0.8947], ["Al", 0.7479, 0.9098, 0.6806], ["N", 0.192, 0.8131, 0.853], ["N", 0.0159, 0.489, 0.8174], ["O", 0.515, 0.1629, 0.696], ["N", 0.3548, 0.6918, 0.6512], ["Al", 0.3248, 0.2499, 0.8318], ["O", 0.4348, 0.0243, 0.8045], ["Al", 0.3274, 0.028, 0.6704], ["N", 0.5596, 0.6249, 0.8162], ["Al", 0.3223, 0.4932, 0.7325], ["Al", 0.8646, 0.2314, 0.8866], ["Al", 0.6474, 0.1639, 0.6666], ["Si", 0.7707, 0.4822, 0.8905], ["N", 0.5475, 0.0226, 0.8603], ["N", 0.4851, 0.1452, 0.9188], ["O", 0.335, 0.17, 0.6434], ["N", 0.6037, 0.4611, 0.9072], ["N", 0.8396, 0.6555, 0.6489], ["Si", 0.2173, 0.0104, 0.7639], ["O", 0.7555, 0.7932, 0.9202], ["Al", 0.0104, 0.3341, 0.9443], ["O", 0.8272, 0.6946, 0.7427], ["Al", 0.5882, 0.8025, 0.7367], ["N", 0.9704, 0.2234, 0.7849], ["Al", 0.1013, 0.1816, 0.8819], ["Al", 0.9971, 0.739, 0.7231], ["Al", 0.0027, 0.3183, 0.6626], ["N", 0.1947, 0.0912, 0.7977], ["N", 0.7923, 0.0398, 0.901], ["N", 0.4833, 0.4805, 0.6483], ["N", 0.6417, 0.9486, 0.8047], ["N", 0.3736, 0.5248, 0.9101], ["Al", 0.3629, 0.9821, 0.8419], ["Al", 0.6109, 0.9248, 0.8834], ["N", 0.0028, 0.603, 0.6977], ["Al", 0.4567, 0.4939, 0.7852], ["Si", 0.833, 0.3909, 0.8301], ["O", 0.4747, 0.9693, 0.9637], ["Si", 0.4258, 0.419, 0.8941], ["O", 0.6487, 0.8675, 0.9626], ["N", 0.647, 0.0128, 0.693], ["Al", 0.0589, 0.8175, 0.8819], ["O", 0.6677, 0.856, 0.645], ["N", 0.7758, 0.9403, 0.746], ["N", 0.2632, 0.2295, 0.9063], ["N", 0.0333, 0.5017, 0.6467], ["O", 0.8294, 0.6567, 0.9627], ["Al", 0.3108, 0.9823, 0.9446], ["N", 0.3198, 0.8551, 0.6941], ["N", 0.2247, 0.9092, 0.9066], ["N", 0.3256, 0.1572, 0.9625], ["O", 0.9182, 0.061, 0.6946], ["Al", 0.3155, 0.0972, 0.8951], ["Al", 0.5174, 0.2088, 0.7878], ["N", 0.6113, 0.7298, 0.6983], ["N", 0.8497, 0.2444, 0.8459], ["N", 0.2136, 0.5829, 0.7378], ["O", 0.474, 0.8432, 0.9124], ["O", 0.1682, 0.6289, 0.9129], ["O", 0.5877, 0.4387, 0.7061], ["N", 0.0057, 0.9558, 0.8699], ["Al", 0.2809, 0.7831, 0.732], ["Si", 0.9899, 0.8271, 0.6596], ["N", 0.9958, 0.0297, 0.9582], ["Si", 0.4828, 0.8274, 0.9489], ["O", 0.9784, 0.9602, 0.6431], ["Al", 0.8162, 0.1149, 0.7188], ["Al", 0.6474, 0.6082, 0.725], ["Al", 0.6707, 0.1052, 0.8274], ["Al", 0.1769, 0.1784, 0.9462], ["O", 0.0714, 0.0179, 0.7469], ["N", 0.5124, 0.4942, 0.9612], ["Al", 0.4236, 0.2403, 0.7181], ["Al", 0.5464, 0.0686, 0.7272], ["Al", 0.1622, 0.2463, 0.7809], ["N", 0.3905, 0.1518, 0.8575], ["N", 0.4066, 0.1252, 0.7513], ["N", 0.1466, 0.3013, 0.6464], ["N", 0.4229, 0.4219, 0.8567], ["Al", 0.0472, 0.663, 0.9366], ["O", 0.8273, 0.1883, 0.6456], ["O", 0.2736, 0.4241, 0.8032], ["O", 0.3276, 0.4572, 0.6944], ["N", 0.1769, 0.3452, 0.9615], ["N", 0.9912, 0.8572, 0.6953], ["N", 0.4864, 0.3492, 0.8025], ["O", 0.2787, 0.3292, 0.7504], ["Al", 0.2926, 0.2999, 0.6666], ["N", 0.6995, 0.3556, 0.6512], ["N", 0.9204, 0.6398, 0.9021], ["Al", 0.6896, 0.6174, 0.9366], ["Al", 0.8882, 0.8678, 0.7614], ["N", 0.291, 0.7087, 0.7989], ["Al", 0.0358, 0.0146, 0.8271], ["N", 0.7236, 0.1773, 0.7442], ["Al", 0.6886, 0.8141, 0.8211], ["N", 0.8744, 0.9038, 0.8022], ["O", 0.9555, 0.4734, 0.7578], ["Al", 0.8218, 0.9953, 0.9411], ["N", 0.5088, 0.6052, 0.7505], ["Al", 0.8103, 0.0317, 0.7823], ["Al", 0.8901, 0.5189, 0.6637], ["N", 0.1167, 0.2118, 0.8413], ["Al", 0.5665, 0.1862, 0.881], ["N", 0.4872, 0.0225, 0.6458], ["Al", 0.1819, 0.6583, 0.833], ["N", 0.6587, 0.3286, 0.9632], ["Al", 0.4501, 0.6059, 0.6719], ["N", 0.2603, 0.155, 0.695], ["N", 0.1635, 0.8165, 0.9618], ["N", 0.7462, 0.464, 0.851], ["Al", 0.3541, 0.5092, 0.9492], ["N", 0.7555, 0.3119, 0.8995], ["Al", 0.0264, 0.4783, 0.7216], ["Al", 0.4756, 0.8789, 0.6702], ["N", 0.1523, 0.8392, 0.6471], ["Al", 0.6291, 0.4709, 0.6664], ["Al", 0.8407, 0.2976, 0.7719], ["Al", 0.5022, 0.3114, 0.9443], ["Al", 0.4529, 0.8742, 0.7901], ["Al", 0.8263, 0.8878, 0.8869], ["N", 0.0481, 0.3163, 0.9023], ["O", 0.0033, 0.4938, 0.9607], ["Al", 0.0239, 0.3056, 0.8241], ["Al", 0.5914, 0.4783, 0.8335], ["N", 0.8257, 0.1752, 0.9571], ["N", 0.2806, 0.6135, 0.8607], ["Al", 0.2797, 0.7775, 0.8892], ["N", 0.7114, 0.2732, 0.8027], ["Al", 0.07, 0.0434, 0.7062], ["Al", 0.1309, 0.5818, 0.7775], ["N", 0.1541, 0.8291, 0.752], ["O", 0.9592, 0.3135, 0.7016], ["Al", 0.6837, 0.2189, 0.9374]]}, "definitions": "The barrier for holes is the channel's valence edge less the insulator's, and that for electrons is the insulator's conduction edge less the channel's. By our own rule, the glass's valence edge passes over one filled level for every 20 anions, which in oxides usually puts it 0.2 to 0.7 eV under the highest, and with nitrogen can put it further. Its conduction edge passes over up to as many empty levels that are spread over fewer than ten atoms.", "run_times": ["r²SCAN and HSE06 on the channel's crystal (8 atoms): 8 s on 16 vCPUs (Intel Xeon).", "melt, quench and vibrations of the glass with PET-MAD, 6 runs (131 atoms): 1,209 to 3,843 s each on 4 vCPUs (AMD EPYC, Intel Xeon).", "r²SCAN relaxation of the glass in the DFT code, 6 runs (131 atoms): 107 to 351 s each on 16 vCPUs (AMD EPYC, Intel Xeon).", "levels of the glass in the DFT code, once with HSE06 and twice with dielectric-dependent PBE0, 6 runs (131 atoms): 126 to 212 s each on 16 vCPUs (AMD EPYC, Intel Xeon).", "melt and quench of the insulator on the channel with PET-MAD, 10 runs (308 atoms): 922 to 2,103 s each on 16 vCPUs (AMD EPYC, Intel Xeon).", "r²SCAN relaxation of the stack in the DFT code, 10 runs (404 atoms): 132 to 825 s each on 16 vCPUs (AMD EPYC, Intel Xeon)."]}